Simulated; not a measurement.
{"formula": "CsSb4O6Br", "space_group": "P6/mmm", "property": "orbital make-up of the electronic states", "method": {"name": "r²SCAN+rVV10, with Löwdin's projections of the states", "program": "our DFT code", "known_error": "In our tests on 61 crystals, our DFT code and VASP agreed within 0.05 eV on a centre and 1 point on a share nine times in ten, but another choice of orbitals often changes a share by 10 to 60% of itself, and typically moves a centre by 0.1 eV, or by 0.3 for an early metal's d and 0.7 for a metal's p."}, "notes": ["Our DFT code projects the states on free atoms' orbitals, made orthogonal by Löwdin's method, and our own script averages over energy, so counts and shares are approximate.", "A shell's centre is the mean energy of the middle 80% of its filled states, over all its element's atoms, and its marks are the means around their 10% and 90% points. Its count includes its share of the bonds, so a formally empty shell has one too.", "What a shell has below the lowest energy that is counted, as in the 2s bands of N, O and F, is left out, so its count can be short.", "Energies are from the valence-band top, and states are counted down to −12 eV, or −17 for Cs 5p and Sb 5s. A shell may have gaps between its marks, so its centre is a mean and needn't be a level. Weight in a distant band can pull a mark far out, and the centre too.", "The shares of the highest filled and the lowest empty state are means over any states that are degenerate with them. Those within 0.3 eV can differ, since a flatter band nearby can outweigh that state.", "The rest of the states lies in shells that aren't named, such as most elements' outer s, or in no orbital, as between the atoms. Most metals' empty p shells aren't projected on, so their neighbours' counts and shares take in part of that weight.", "The empty d shell of Cs isn't projected on, so the other atoms' shares take in part of that weight.", "These states are calculated without spin–orbit coupling, which would split Br 4p, Cs 5p and Sb 5p.", "The remaining notes are on the crystal's structure and ground state.", "The gap in r²SCAN+rVV10 is typically 20 to 30% too narrow, by our tests."], "structure": {"cell": {"a": 5.746, "c": 9.559}, "sites": [["Cs", "1a", 0, 0, 0], ["Sb", "4h", "1/3", "2/3", 0.2943], ["O", "6i", 0.5, 0, 0.1832], ["Br", "1b", 0, 0, 0.5]], "relaxed_in": "r²SCAN+rVV10", "starting_structure": "a calculated one, made by putting other elements into a structure from the Materials Project or the Crystallography Open Database and relaxing it with the learned potential PET-OMat"}, "values": {"filled_shells": {"Cs 5p": {"electrons_per_atom": 6.0, "centre_eV": -6.24, "lower_mark_eV": -6.4, "upper_mark_eV": -5.6}, "Sb 5s": {"electrons_per_atom": 1.5, "centre_eV": -5.96, "lower_mark_eV": -9.0, "upper_mark_eV": -0.4}, "Sb 5p": {"electrons_per_atom": 1.6, "centre_eV": -3.43, "lower_mark_eV": -5.3, "upper_mark_eV": -0.6}, "O 2p": {"electrons_per_atom": 5.0, "centre_eV": -2.99, "lower_mark_eV": -6.4, "upper_mark_eV": -1.0}, "Br 4p": {"electrons_per_atom": 5.6, "centre_eV": -1.08, "lower_mark_eV": -1.9, "upper_mark_eV": -0.2}}, "shares_within_0.3_eV_of_the_valence_band_top_percent": {"O 2p": 39, "Br 4p": 30, "Sb 5s": 18, "Sb 5p": 11, "the rest": 3}, "shares_within_0.3_eV_of_the_conduction_band_bottom_percent": {"Sb 5p": 56, "O 2p": 25, "Br 4p": 1, "Sb 5s": 1, "the rest": 17}, "shares_of_the_highest_filled_state_percent": {"Br 4p": 55, "O 2p": 22, "Sb 5s": 13, "Sb 5p": 9, "the rest": 1}, "shares_of_the_lowest_empty_state_percent": {"Sb 5p": 55, "O 2p": 28, "the rest": 17}}, "ground_state": {"method": "r²SCAN+rVV10", "program": "our DFT code", "energy_above_hull_meV_per_atom": 55, "magnetic_order": "none"}, "notes_on_the_results": {"notes": ["The highest energy at which Cs 5p holds most of the states is −6.13 eV, and the next band begins 1.20 eV above that."]}, "run_times": {"this_property": ["Our DFT code, r²SCAN+rVV10 single point with density of states (12 atoms, 75 k-points, 726-point k-mesh for the density of states): 12 s on 16 vCPUs (Intel Xeon)."]}}